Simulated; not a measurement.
{"formula": "Au8Ga2Sn", "space_group": "C2/m", "property": "plasma frequency and Fermi velocity", "method": {"name": "r²SCAN", "program": "The DFT code and BoltzTraP2 26.3.1", "known_error": "In our tests on 28 metals, its plasma frequencies missed the measured ones by 13% in the median and were mostly too high, most of all in the magnets Fe and FeSn, at 1.7 and 2.6 times the measured."}, "notes": ["BoltzTraP2 interpolated the bands from 5707 irreducible k-points. The sums over the Fermi surface are at 300 K, without spin–orbit coupling. The plasma frequency is Drude's, unscreened. All electrons are taken to have one mean free path λ, which isn't calculated. Correlations that make electrons heavier are left out."], "caution": "The crystal's structure or ground state is in some doubt; see the notes after the results.", "values": {"plasma_frequency_eV": 6.03, "rms_fermi_velocity_1e5_m_per_s": 8.83, "resistivity_times_mean_free_path_1e-16_ohm_m2": 12.8, "lowest_plasma_frequency_eV": 5.71, "highest_plasma_frequency_eV": 6.34, "resistivity_times_mean_free_path_along_best_axis_1e-16_ohm_m2": 11.2, "resistivity_times_mean_free_path_along_worst_axis_1e-16_ohm_m2": 14.0}, "structure": {"cell": {"a": 17.792, "b": 3.626, "c": 6.766, "beta": 77.03}, "sites": [["Au", "4i", 0.0665, 0, 0.3452], ["Au", "4i", 0.1692, 0, 0.9774], ["Au", "4i", 0.3096, 0, 0.6869], ["Au", "4i", 0.44, 0, 0.3188], ["Ga", "4i", 0.2967, 0, 0.3083], ["Sn", "2a", 0, 0, 0]], "relaxed_in": "r²SCAN", "starting_structure": "a calculated one from the Alexandria database"}, "ground_state": {"method": "r²SCAN", "program": "dft", "energy_above_hull_meV_per_atom": 34, "magnetic_order": "none"}, "notes_on_the_results": {"notes": ["The plasma frequency is 6.34 eV at 31° from [10−1], 6.02 at 18° from [101] and 5.71 along b, with a root mean square of 6.03. On their own k-mesh, these sums have 0.35 states per eV and atom at the Fermi level.", "The resistivity times λ is 11.2 × 10⁻¹⁶ Ω m² at 31° from [10−1], 13.5 at 18° from [101] and 14.0 along b, with a harmonic mean of 12.8.", "The remaining notes are on the crystal's structure and ground state.", "The crystal's relaxation moved far from the starting structure."]}, "run_times": {"this_property": ["r²SCAN single point with band energies, 17 runs (11 atoms, 225 k-points): from 13 s (bands at 112 k-points) to 44 s (bands at 816 k-points) on 16 vCPUs (AMD EPYC), summing to 7.8 min.", "BoltzTraP2, band interpolation and Boltzmann transport, 4 runs (11 atoms): from 10 s (6 bands, 112 irreducible k-points) to 39 s (7 bands, 2,119 irreducible k-points) on 4 vCPUs (AMD EPYC), summing to 74 s.", "BoltzTraP2, band interpolation and Boltzmann transport (11 atoms, 7 bands, 5,707 irreducible k-points): 2.6 min on 32 vCPUs (AMD EPYC).", "Together these used 3.5 vCPU-hours."]}}